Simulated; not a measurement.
{"material": "amorphous Ti₀.₆Hf₀.₄O₂ on monolayer WSe₂", "family": "amorphous insulators on monolayer channels", "design": {"channel": "WSe2", "host": "Ti", "guest": "Hf", "share": 0.4, "nitrogen": 0}, "what": "band alignment of amorphous Ti₀.₆Hf₀.₄O₂ and monolayer WSe₂, as the mean of 16 stacks", "method": "A stack is periodic, with one perfect trigonal prismatic sheet of 12 formula units between the two faces of a film of the insulator. The film was melted and quenched alone by the learned potential PET-MAD, with every mass set to 25 u, and four hydrogens on each face, which extra anions balance (two H₂O in an oxide). Restraints kept it within 21 Å, the anions apart, and each hydrogen on an anion near its face. That potential, with D3's dispersion, laid the sheet on the film and set the stack's height. Then r²SCAN+rVV10 relaxed its atoms for up to about eight steps at Γ, and r²SCAN at one other k-point lined up the sheet and the film's middle by the potentials at their atoms. The insulator's edges are medians over 6 cells of the glass alone, which PET-MAD quenched and r²SCAN relaxed. They are from PBE0 with 1/ε∞ of exact exchange, in one snapshot of PET-MAD's zero-point and 300 K vibrations. The sheet is cut from the 2H crystal, as r²SCAN+rVV10 relaxes that. Its edges are the free sheet's in HSE06, each moved as spin–orbit coupling moves r²SCAN's. The code is our DFT code, but for the crystal, the spin–orbit shifts and the glass's ε∞, which are VASP's. The optical permittivity is from r²SCAN in VASP.", "check_against_measurements": {"summary": "This method failed its check, against 20 barriers for holes by photoemission on MoS₂ and WS₂ of one or more layers. A change of insulator was 1.31 eV off (root mean square), where 0.5 was allowed and predicting no change gives 1.28. The values were 1.0 eV off, and the worst, one each of TiO₂ and ZnO, 2.5 eV. Three changes of channel on silica were 0.95 eV off, against 0.57. Six conduction edges by internal photoemission were from 0.4 eV too low to 1.4 eV too high. These figures are from before hydrogen was tethered to the anions in the melt. The channel's gap, which the barrier for electrons subtracts, is unchecked, as are the density, the permittivity and the bonds.", "properties": {}}, "caveats": ["The barriers rest on the dipoles of the film's faces, which the potential and the assumed amount of hydrogen set, and the standard errors leave that out. The potential feels no long-range field, and nothing keeps a film unpolarised. So a stack's barriers are for the film's middle, between faces whose own can differ by 2 eV. An insulator that is grown on a sheet may meet it quite differently, and its screening of the sheet's gap isn't included.", "A stack has a gap if r²SCAN gives it over 0.3 eV at its one k-point. The others are averaged in, and the mean is unsound if they are the majority.", "By our own rule, a cell is partly crystallised if its cations' strongest Bragg peak is over half a perfect crystal's. Glassy ones have 0.15 to 0.4 of it, and some lie between.", "The hybrid's gaps of these glasses can miss those of real films by about 2 eV either way. Silica's is 9.9 eV against a measured 8.9 (Afanas'ev and Stesmans, 2000).", "The quick quench leaves defects in some films, such as molecules of water, or silicon with under four anions."], "percent_of_stacks_with_a_gap": 100.0, "channel_gap_ev": 1.763, "values": {"electron_barrier_ev": -0.011, "hole_barrier_ev": 3.162, "insulator_gap_ev": 4.914, "density_g_cm3": 5.607, "optical_permittivity": 4.509}, "standard_errors_of_sampling": {"electron_barrier_ev": 0.079, "hole_barrier_ev": 0.051, "insulator_gap_ev": 0.087, "density_g_cm3": 0.078, "optical_permittivity": 0.066}, "standard_deviation_between_stacks_ev": 0.17, "with_the_glass_edges_from": {"r2scan": {"electron_barrier_ev": -0.65, "hole_barrier_ev": 2.462}, "hse06": {"electron_barrier_ev": -0.108, "hole_barrier_ev": 3.129}, "dielectric_dependent_pbe0_at_rest": {"electron_barrier_ev": 0.159, "hole_barrier_ev": 3.359}}, "partly_crystallised_but_counted_with_the_rest": {"stacks": "0 of 16", "cells_of_the_glass": "0 of 6"}, "estimate_for_four_sheets": {"how": "No such stack was calculated. Four free sheets' edges are placed by the potentials at their outermost sheet's atoms, in the monolayer's line-up. They are from a 6×6 k-mesh, which can widen the gap by about 0.1 eV.", "electron_barrier_ev": 0.105, "hole_barrier_ev": 3.219, "channel_gap_ev": 1.59}, "definitions": "The barrier for holes is the channel's valence edge less the insulator's, and that for electrons is the insulator's conduction edge less the channel's. By our own rule, the glass's valence edge passes over one filled level for every 20 anions, which in oxides usually puts it 0.2 to 0.7 eV under the highest, and with nitrogen can put it further. Its conduction edge passes over up to as many empty levels that are spread over fewer than ten atoms.", "run_times": ["r²SCAN and HSE06 on the channel in our DFT code, 2 runs (3 to 12 atoms): 24 to 45 s each on 16 vCPUs (AMD EPYC, Intel Xeon).", "melt, quench and vibrations of the glass with PET-MAD, 6 runs (105 atoms): 894 to 1,101 s each on 4 vCPUs (Intel Xeon).", "r²SCAN relaxation of the glass in our DFT code, 6 runs (105 atoms): 194 to 494 s each on 16 vCPUs (AMD EPYC).", "levels of the glass in our DFT code, once with HSE06 and twice with dielectric-dependent PBE0, 6 runs (105 atoms): 345 to 821 s each on 16 vCPUs (AMD EPYC, Intel Xeon).", "melt and quench of the film with PET-MAD, 16 runs (132 atoms): 2,167 to 2,782 s each on 4 vCPUs (AMD EPYC).", "relaxation of the sheet on the film with PET-MAD and D3, 16 runs (168 atoms): 325 to 737 s each on 4 vCPUs (AMD EPYC, Intel Xeon).", "r²SCAN+rVV10 relaxation of the stack in our DFT code, 16 runs (168 atoms): 107 to 567 s each on 16 vCPUs (AMD EPYC, Intel Xeon)."]}